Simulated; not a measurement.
{"formula": "V3Fe3Al2", "space_group": "R3m", "property": "Bader charges", "method": {"name": "r²SCAN, with Bader's analysis of the density", "program": "our DFT code", "known_error": "In our tests on over 100 crystals, our DFT code's and VASP's mean charges of an element differed by 0.01 e in the median, and by about 0.3 e at most, in perchlorates, where our DFT code's match a calculation with all the electrons."}, "notes": ["Sites are numbered by element in the order of the structure's list, and are given only where an element's atoms differ by 0.05 e or more.", "A Bader charge is not an oxidation state: in a salt it's usually smaller, and in an alloy it also counts how the atoms share the space.", "Our own script averages the atoms' charges, and gives any maximum of the density on a bond between two like atoms of a non-metal or metalloid to those atoms.", "Electrons between the atoms, as in an electride, count as an atom's unless the density has a maximum there.", "The remaining notes are on the crystal's structure and ground state.", "r²SCAN puts the magnetic metals Cr, Fe and Co too low in energy beside many of their compounds, so one that has been made can seem unstable, most of all where that element is among its competing phases.", "r²SCAN can give a metal moments that are too large, or that the real one lacks, and can choose the wrong order.", "r²SCAN's large moments on V made several metals' volumes over 5% too large in our tests."], "values": {"mean_charges_e": {"V": 0.63, "Fe": -1.64, "Al": 1.51}, "charges_of_unlike_sites_e": {"V1": 0.9, "V2": 0.3, "V3": 0.71, "Fe1": -1.91, "Fe2": -1.42, "Fe3": -1.59, "Al1": 1.64, "Al2": 1.38}, "mean_basin_volumes_Å3": {"V": 10.8, "Fe": 16.8, "Al": 6.8}}, "structure": {"cell": {"a": 4.079, "c": 20.116}, "sites": [["V", "3a", 0, 0, 0], ["V", "3a", 0, 0, 0.1275], ["V", "3a", 0, 0, 0.5048], ["Fe", "3a", 0, 0, 0.3764], ["Fe", "3a", 0, 0, 0.6265], ["Fe", "3a", 0, 0, 0.8769], ["Al", "3a", 0, 0, 0.2552], ["Al", "3a", 0, 0, 0.7474]], "relaxed_in": "r²SCAN", "starting_structure": "a calculated one from the Alexandria database"}, "ground_state": {"method": "r²SCAN", "program": "our DFT code", "energy_above_hull_meV_per_atom": 54, "magnetic_order": "ferrimagnetic"}, "run_times": {"this_property": ["Our DFT code, r²SCAN single point with Bader charges (8 atoms, 864 k-points, spin-polarised): 3.2 min on 4 vCPUs (AMD EPYC)."]}}